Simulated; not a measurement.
{"formula": "RbMoCl6", "space_group": "C2/c", "property": "band gap", "method": {"name": "HSE06, without phonons or spin–orbit coupling", "program": "dft", "known_error": "In our one test on a magnet of a 4d or 5d metal HSE06's gap was about 2 eV wider than the measured one, and in 44 magnetic insulators of 3d metals it missed by 0.7 eV on average."}, "notes": ["The least direct gap is taken within one spin.", "An atomic sphere holds only a third to three quarters of a 4d or 5d ion's spin.", "Coordinates of k are in the reciprocal axes of the conventional cell.", "The remaining notes are on the crystal's structure and ground state.", "r²SCAN+U+rVV10 can choose the wrong magnetic order, or give one to a crystal that really has none."], "caution": "The crystal's structure or ground state is in some doubt; see the notes after the results.", "structure": {"cell": {"a": 11.625, "b": 6.134, "c": 11.91, "beta": 101.48}, "sites": [["Rb", "4e", 0, 0.095, 0.25], ["Mo", "4c", 0.25, 0.25, 0], ["Cl", "8f", 0.0776, 0.4015, 0.8965], ["Cl", "8f", 0.1467, 0.0631, 0.5347], ["Cl", "8f", 0.213, 0.4109, 0.1686]], "relaxed_in": "r²SCAN+U+rVV10 (U = 2.7 eV on Mo)", "starting_structure": "a guess, made by putting other elements into another crystal's structure, and relaxing or resizing it with learned potentials"}, "values": {"band_gap_eV": 1.23, "gap_type": "indirect", "valence_top_at": "zone-boundary point k = (1, 0, 0)", "conduction_bottom_at": "Γ", "least_direct_gap_eV": 1.29, "least_direct_gap_at": "zone-boundary point k = (1, 0, 0)", "sizes_of_the_largest_moments_within_atomic_spheres_μB": {"Mo": 0.7}}, "ground_state": {"method": "r²SCAN+U+rVV10", "program": "dft", "energy_above_hull_meV_per_atom": 2, "band_gap_eV": 0.78, "magnetic_order": "ferromagnetic", "kind_of_order_is_decided_in_this_method": false}, "notes_on_the_results": {"notes": ["Both edges belong to the majority spin.", "The remaining notes are on the crystal's structure and ground state.", "The magnetic order is undecided, since the lowest states are too close to rank with confidence.", "The gap depends on the order: in r²SCAN+U+rVV10 and on the same k-points, another state, with opposed spins and no net moment, has a gap that is 0.12 eV wider.", "The gap in r²SCAN+U+rVV10 may be too narrow, but a U on Mo or W can also open a gap in a crystal that is really a metal."]}, "run_times": {"this_property": ["HSE06 single point with band energies, 2 runs (16 atoms, 24 k-points, bands at 3 k-points, spin-polarised): 67 to 79 s each on 16 vCPUs (Intel Xeon).", "PBEsol+U single point, 2 runs (16 atoms, 9 k-points, spin-polarised): 8 to 11 s each on 4 vCPUs (Intel Xeon).", "PBEsol+U search for the lowest filling of the orbitals (16 atoms, 9 k-points, spin-polarised, light settings): 1.9 min on 4 vCPUs (Intel Xeon).", "Together these used 48 vCPU-minutes."]}}